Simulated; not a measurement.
{"formula": "Pd5Cu6Au", "space_group": "Immm", "property": "electric field gradients and quadrupole couplings", "method": {"name": "r²SCAN", "program": "dft", "known_error": "In our tests on 74 crystals, 83 quadrupole couplings of various elements lay typically 10% from the measured ones, and within 25% four times in five, though small ones can be far off."}, "notes": ["Spin–orbit coupling is left out, which can move the gradients at and beside Au. In our tests it moved some heavy elements' by next to nothing, and Bi's in Bi₂Se₃ by over half."], "caution": "Some of these results are doubtful; see the notes after them.", "structure": {"cell": {"a": 4.229, "b": 5.997, "c": 12.686}, "sites": [["Pd", "2a", 0, 0, 0], ["Pd", "4i", 0, 0, 0.3342], ["Pd", "4j", 0.5, 0, 0.1677], ["Cu", "4h", 0, 0.2563, 0.5], ["Cu", "8l", 0, 0.2469, 0.1681], ["Au", "2d", 0.5, 0, 0.5]], "relaxed_in": "r²SCAN", "starting_structure": "a calculated one from the Alexandria database"}, "values": {"sites": null}, "ground_state": {"method": "r²SCAN", "program": "dft", "energy_above_hull_meV_per_atom": 0, "magnetic_order": "none"}, "notes_on_the_results": {"notes": ["The gradients are for atoms at rest. Vzz is the tensor's principal value of largest size, in 10²¹ V/m², and η its asymmetry. C_Q is the size of eQVzz/h, for ¹⁹⁷Au, which has spin 3/2 and Q = +547 mb (Stone, IAEA, INDC(NDS)-0833, 2021). A site's number counts its element's sites in the structure's order. None is given as a value, since a gradient at Au didn't settle.", "The gradient at Au didn't settle, since its Vzz of about −0.23 changes by 0.17 on a coarser mesh of k-points.", "Vzz at other sites: Pd1 +1.49, Pd2 −0.64, Pd3 −0.02, Cu1 +0.22 (with η = 0.85, so of unsure sign), Cu2 +0.25. Vzz at Pd2, Pd3 and Cu is unsure, since it changes much with the k-points.", "At another element's site that isn't called unsure, a coarser mesh of k-points may change the gradient by up to a quarter, or by 0.04 × 10²¹ V/m² where it is small."]}, "run_times": {"this_property": ["r²SCAN single point with electric field gradients (12 atoms, 1,125 k-points, 800 eV cutoff): 84 s on 16 vCPUs (Intel Xeon).", "r²SCAN single point with electric field gradients (12 atoms, 540 k-points, 800 eV cutoff): 4.1 min on 4 vCPUs (Intel Xeon).", "Together these used 39 vCPU-minutes."]}}